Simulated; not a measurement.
{"formula": "CuH", "space_group": "P6_3mc", "property": "relaxed structure and ground state", "method": {"name": "AM05", "program": "VASP 6.6.1", "in_general": "The crystal is relaxed with density functional theory in VASP, a plane-wave PAW code, using AM05, a GGA functional, with spin. DFT starts from a learned potential's guess (PET-MAD or PET-OMat) where that lies near the starting structure, and from the starting structure too where the guess goes far. A few collinear magnetic orders are tried wherever a moment survives, and the relaxation keeps the starting symmetry unless such an order lowers it. All this is at 0 K, for perfectly ordered crystals, without zero-point energy, spin–orbit coupling, a Hubbard U or long-range dispersion forces. VASP gives the energies, forces and stresses, and our own optimiser moves the atoms and the cell, with the stress corrected for the finite cutoff.", "caveats": ["H₂ and N₂ may have been run in smaller boxes in this functional, which moves their energies by about 4 and 3 meV per atom."]}, "structure": {"cell": {"a": 2.82, "c": 4.476}, "sites": [["Cu", "2b", "1/3", "2/3", 0], ["H", "2b", "1/3", "2/3", 0.3824]], "relaxed_in": "AM05", "starting_structure": "a measured one from the Crystallography Open Database", "before_relaxation": {"space_group": "P6_3mc", "cell": {"a": 2.893, "c": 4.614}, "sites": [["Cu", "2b", "1/3", "2/3", 0], ["H", "2b", "1/3", "2/3", 0.385]]}}, "values": {"volume_Å3_per_atom": 7.71, "density_g_per_cm3": 6.95, "formation_energy_eV_per_atom": 0.127, "band_gap_eV": 0.59, "least_direct_gap_eV": 1.35, "magnetic_order": "none"}, "measured": ["Measured at an unlisted temperature: a = 2.893 Å and c = 4.614 Å (Wyckoff, Crystal Structures, volume 1, 1963; COD 9008866). The relaxed volume is 7.8% smaller. In the measured cell, the relaxed fractional coordinates put every atom within 0.01 Å of its measured place."], "notes_on_the_results": {"notes": ["Relaxed CuH: space group P6_3mc, 4 atoms in the primitive cell, 7.71 Å³ per atom, 6.95 g/cm³", "Neighbours: Cu has 4 H at 1.71 Å and 12 Cu (6 at 2.77 and 6 at 2.82 Å) [CuH₄ tetrahedron]. H has 4 Cu at 1.71 Å.", "Formation energy: 0.127 eV per atom, from fcc Cu (space group Fm-3m) and H₂ molecules.", "Magnetism: no moments survive from a start with parallel spins.", "Band gap (AM05): 0.59 eV, indirect, from a point near k = (0.24, 0.24, 0) to Γ. The least direct gap is 1.35 eV, at a point near k = (0.32, 0.32, 0). Here k is in the reciprocal axes of the conventional cell."]}, "run_times": {"this_calculation": ["VASP, AM05 single point, 3 runs (4 atoms): from 8 s (196 k-points, spin-polarised, light settings) to 11 s (847 k-points) on 16 vCPUs, summing to 30 s.", "The learned potential PET-OMat, finite-difference Hessian to precondition DFT's relaxation (4 atoms): 9 s on 4 vCPUs (AMD EPYC).", "VASP, AM05 relaxation (4 atoms, 405 k-points, 4 steps): 22 s on 16 vCPUs (Intel Xeon).", "VASP, AM05 single point with band energies (4 atoms, 847 k-points, bands at 363 k-points): 16 s on 16 vCPUs (Intel Xeon).", "Together these used 19 vCPU-minutes."]}}